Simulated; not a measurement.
{"formula": "SrZn2Sn2", "space_group": "P4/nmm", "property": "relaxed structure and formation energy", "method": {"name": "r²SCAN", "program": "dft", "known_error": "On alloys and other crystals with few anions or none in our tests, it missed measured formation enthalpies by 0.05 eV per atom and volumes by 1.5% on average. Its competing phases and elements may have used any of our builds. Put on one zero, their energies agreed within 0.13 meV per atom in nine of ten, but about one magnetic run in fifty ended in another state."}, "notes": ["A learned potential took the relaxation's first steps, and DFT finished it. No distortion of lower symmetry was looked for, except any that an order of spins or orbitals brings, so the crystal may be unstable against one.", "The values with spin–orbit coupling rest on a further run, with no atom moved. All the others leave it out.", "The hull is built from a list of measured and predicted phases of these elements, in the same method. Most of those were relaxed by a learned potential and then loosely by DFT, which in a few left the potential's cell as it was.", "The states at the Fermi level are averaged over about 0.1 eV.", "A label such as Zn1 counts that element's sites, in the structure's order.", "The formation energy is relative to fcc Sr (ferromagnetic in r²SCAN, unlike the real metal; the moments lower that metal by about 8 meV per Sr atom), hcp Zn and grey Sn.", "r²SCAN puts grey tin, the reference for Sn, about 0.1 eV per atom too far below white tin, the metal (against the real difference in Mehl et al., arXiv:2010.07168). So a metal's formation energy can be about 0.1 eV too high for each Sn atom, as our fit to measured intermetallics also finds, with a wide scatter. That changes its energy above the hull only where elemental Sn is a competing phase."], "values": {"formation_energy_eV_per_atom": -0.399, "energy_above_hull_meV_per_atom": 0, "cohesive_energy_eV_per_atom": 2.65, "band_gap_eV": 0.0, "states_at_fermi_level_per_eV_per_atom": 0.21, "unenhanced_sommerfeld_coefficient_mJ_per_K2_per_mol_of_atoms": 0.5, "density_g_per_cm3": 6.22, "volume_Å3_per_atom": 24.36, "magnetic_order": "none", "formation_energy_with_spin_orbit_eV_per_atom": -0.4, "band_gap_with_spin_orbit_eV": 0.0, "states_at_fermi_level_with_spin_orbit_per_eV_per_atom": 0.22, "dimensions_of_bonding": 3, "is_polar": false, "nearest_neighbours_Å": {"Zn–Sn": 2.62, "Sr–Sn": 3.52}, "neighbours": {"Sr": "8 Sn (4 at 3.52 and 4 at 3.71 Å) and 8 Zn (4 at 3.55 and 4 at 3.60 Å) [1 more Sn at 4.23 Å]", "Zn1": "4 Sn at 2.76 Å, 4 Zn at 3.28 Å and 4 Sr at 3.60 Å", "Zn2": "5 Sn (1 at 2.62 and 4 at 2.79 Å) and 4 Sr at 3.55 Å", "Sn1": "4 Zn at 2.79 Å, 4 Sn at 3.28 Å and 4 Sr at 3.71 Å [distorted cuboctahedron]", "Sn2": "5 Zn (1 at 2.62 and 4 at 2.76 Å) and 4 Sr at 3.52 Å"}, "lowest_mixture_of_other_formulas": [{"formula": "SrSn2", "space_group": "P6_3mc", "share_of_atoms": 0.506, "formation_energy_eV_per_atom": -0.604, "structure_is_by_analogy": true}, {"formula": "Sr4Zn51", "space_group": "R-3", "share_of_atoms": 0.431, "formation_energy_eV_per_atom": -0.219, "structure_is_from": "the Materials Project"}, {"formula": "Sn", "share_of_atoms": 0.063}], "energy_above_that_mixture_meV_per_atom": 0}, "structure": {"origin_choice": 2, "cell": {"a": 4.645, "c": 11.29}, "sites": [["Sr", "2c", 0.25, 0.25, 0.2433], ["Zn", "2a", 0.75, 0.25, 0], ["Zn", "2c", 0.25, 0.25, 0.637], ["Sn", "2b", 0.75, 0.25, 0.5], ["Sn", "2c", 0.25, 0.25, 0.8687]], "relaxed_in": "r²SCAN", "before_relaxation": {"source": "a calculated one from the Alexandria database", "space_group": "P4/nmm", "origin_choice": 2, "cell": {"a": 4.71, "c": 11.335}, "sites": [["Sr", "2c", 0.25, 0.25, 0.2409], ["Zn", "2a", 0.75, 0.25, 0], ["Zn", "2c", 0.25, 0.25, 0.6372], ["Sn", "2b", 0.75, 0.25, 0.5], ["Sn", "2c", 0.25, 0.25, 0.8705]]}}, "notes_on_the_results": {"notes": ["Another structure of this formula, one from the Materials Project in space group P2_1/m, lies 1 meV per atom below the crystal, which counts as a tie, and has nearly the same volume.", "The relaxed crystal is itself among the listed phases, one built by analogy with a form of BaZn₂Sn₂.", "No lower state came from starting with parallel spins.", "Its electrons could fill whole bands, but these overlap the next by at least 0.74 eV."]}, "run_times": {"relaxation_and_ground_state": ["The learned potential PET-MAD, first guess at the structure, which DFT may not use (10 atoms): 12 s on 4 vCPUs (AMD EPYC).", "r²SCAN single point, 5 runs (10 atoms): from 9 s (36 k-points, spin-polarised) to 17 s (384 k-points) on 4 vCPUs (AMD EPYC), summing to 61 s.", "r²SCAN relaxation (10 atoms, 192 k-points, 5 steps): 10 s on 16 vCPUs (AMD EPYC).", "r²SCAN single point with band energies (10 atoms, 196 k-points, bands at 101 k-points): 10 s on 16 vCPUs (AMD EPYC).", "r²SCAN single point with density of states (10 atoms, 147 k-points, 1,176-point k-mesh for the density of states): 10 s on 16 vCPUs (AMD EPYC).", "r²SCAN+SOC single point with density of states (10 atoms, 147 k-points, 1,176-point k-mesh for the density of states): 38 s on 16 vCPUs (AMD EPYC).", "Together these used 23 vCPU-minutes."]}}